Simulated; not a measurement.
{"formula": "TaON", "space_group": "C2/m", "property": "doping limits", "method": {"name": "r²SCAN supercells of the charged native defects, at one k-point, corrected for their size, and set against HSE06's band edges", "program": "VASP 6.6.1, with our DFT code for the band edges and the permittivity, and pydefect 0.10.1 for the correction", "known_error": "Where two crystals' limits differed by 0.75 eV or more, the one with the lower value had reached the higher measured carrier density in 26 of 26 p-type pairs, mostly against three oxides, and 36 of 47 n-type ones, and in wide gaps the limits can be too hopeful by 0.7 eV or more."}, "notes": ["The limits are from vacancies of Ta, O and N; interstitial Ta, O and N; the antisites O on N, O on Ta, N on Ta, Ta on O, Ta on N and N on O. Net charges are in brackets, with any spin. With its electrons paired, each is taken at its usual charges, or, if it has none, at growing charges of both signs, up to one that is too great for it, and beyond 4 only as far as its ions' full charges lead. Unpaired electrons are tried where one of those states has a level for them. A listed state needn't be the defect's stable one anywhere in the gap, and at a high charge may include carriers that the host traps beside it. The supercell has 72 atoms, and its images lie 9.7 Å apart. There, at one mean-value k-point, away from Γ, VASP relaxed 155 defect structures with PBEsol, and then, with r²SCAN, each defect's best at each charge that it held. A relaxation stops, often at its first step in the second functional, once it is predicted to gain under 4 meV more in the first or 8 meV in the second, and that gain is counted. One that runs out of steps may have up to 50 meV left. The size correction (after Kumagai and Oba) uses a static permittivity of 31 to 41 by axis.", "A limit is the Fermi level at which the first of these native defects costs nothing, and says nothing of whether a dopant dissolves or is shallow.", "The remaining notes are on the crystal's structure and ground state.", "A real form can lie above another if it is made at high pressure or temperature. DFT can also misrank two forms, as r²SCAN puts rutile above anatase, and hcp Co above bcc.", "The gap in r²SCAN is typically 20 to 30% too narrow, by our tests."], "values": {"host_band_gap_eV": 3.38, "p_type_limit_above_valence_band_eV": 2.48, "n_type_limit_below_conduction_band_eV": 0.36, "growth_for_these_limits": "the best for each doping"}, "structure": {"cell": {"a": 13.063, "b": 3.857, "c": 6.722, "beta": 107.68}, "sites": [["Ta", "4i", 0.1023, 0, 0.2078], ["Ta", "4i", 0.1885, 0, 0.8049], ["O", "4i", 0.1403, 0, 0.5065], ["O", "4i", 0.3649, 0, 0.7892], ["N", "4i", 0.0543, 0, 0.863], ["N", "4i", 0.2586, 0, 0.1476]], "relaxed_in": "r²SCAN", "starting_structure": "a measured one from the Crystallography Open Database"}, "ground_state": {"method": "r²SCAN", "program": "our DFT code", "energy_above_hull_meV_per_atom": 42, "magnetic_order": "none"}, "notes_on_the_results": {"notes": ["Aligned by the mean electrostatic potential, HSE06's valence-band top lies 0.51 eV below r²SCAN's, and its conduction-band bottom 0.24 eV above r²SCAN's, whose gap is 2.63 eV with the supercell's settings. These values leave out spin–orbit coupling, which hardly changes the ground state's gap. HSE06 can make a gap this wide too narrow, and both limits too hopeful. In our tests the limits were up to 0.7 eV too hopeful in main-group oxides and nitrides, and the gaps fell shortest in salts, while those of titanates and a tantalate were about right. The chemical potentials are bounded by the crystal's competing phases, calculated in our DFT code with r²SCAN at 0 K, and by N₂ and O₂ at 1000 K and 1 bar, with free energies from CODATA and the NIST-JANAF tables. Any lower form of its own formula is ignored.", "p-type limit: 2.48 eV, counted from the valence-band top into the gap. With the Fermi level there, O on N (+) costs nothing. This is in the growth that favours p-type doping most, with chemical potentials, counted from the elements at 0 K, of −1.69 eV for Ta, −3.69 eV for O and −1.03 eV for N, in equilibrium with N₂ gas at 1000 K and 1 bar and solid TaN from the Materials Project.", "In that growth, with the Fermi level at the valence-band top, the formation energies, in the order in which the donors would pin it, are −2.48 eV for O on N (+), −8.70 eV for interstitial Ta (5+), −3.39 eV for the O vacancy (2+), −11.39 eV for Ta on N (7+, spin 1/2), −4.80 eV for the N vacancy (3+), −12.79 eV for Ta on N (8+), −11.16 eV for Ta on O (7+), −6.23 eV for interstitial Ta (4+, spin 1/2), −7.52 eV for Ta on O (5+), −8.92 eV for Ta on O (6+, spin 1/2), −8.59 eV for Ta on N (6+), −5.36 eV for Ta on O (4+, spin 1/2), −6.53 eV for Ta on N (5+, spin 1/2), −2.52 eV for the N vacancy (2+, spin 1/2), −3.21 eV for Ta on O (3+), −4.28 eV for Ta on N (4+), −2.02 eV for Ta on N (3+, spin 1/2), −1.83 eV for interstitial N (3+), −0.50 eV for the N vacancy (+), −0.65 eV for Ta on O (2+, spin 1/2), 0.22 eV for interstitial N (2+, spin 1/2), 0.38 eV for Ta on N (2+), 3.59 eV for N on Ta (4+), 1.26 eV for interstitial N (+), 4.88 eV for N on Ta (3+, spin 1/2), 1.93 eV for Ta on O (+), 7.72 eV for O on Ta (3+, spin 1), 6.25 eV for N on Ta (2+), 10.50 eV for O on Ta (2+, spin 1/2) and 11.59 eV for O on Ta (+, spin 1). For a lower form of Ta on N (2+) and a lower form of Ta on N (4+) there is only a rough estimate from PBEsol, by which each would pin the Fermi level later. O on N (+) has 3 Ta at 1.96 to 2.30 Å, where N had 3 Ta at 1.91 to 2.21 Å.", "n-type limit: 0.36 eV, counted from the conduction-band bottom into the gap. With the Fermi level there, N on O (−) costs nothing. This is in the growth that favours n-type doping most, with chemical potentials, counted from the elements at 0 K, of −1.60 eV for Ta, −3.69 eV for O and −1.11 eV for N, in equilibrium with solid Ta₃O₆N from the Materials Project and solid TaN from the Materials Project.", "In that growth, with the Fermi level at the conduction-band bottom, the formation energies, in the order in which the acceptors would pin it, are −0.36 eV for N on O (−), 1.29 eV for the Ta vacancy (5−), 4.65 eV for N on Ta (8−), 2.05 eV for interstitial N (3−), 5.02 eV for N on Ta (7−, spin 1/2), 1.52 eV for interstitial O (2−), 4.70 eV for N on Ta (6−), 3.45 eV for the Ta vacancy (4−, spin 1/2), 4.85 eV for N on Ta (5−, spin 1/2), 5.36 eV for O on Ta (5−), 5.82 eV for O on Ta (4−, spin 1/2), 1.56 eV for interstitial N (−), 6.38 eV for N on Ta (4−), 3.53 eV for interstitial N (2−, spin 1/2), 6.20 eV for N on Ta (3−, spin 1/2), 7.49 eV for O on Ta (3−), 6.03 eV for N on Ta (2−), 3.50 eV for interstitial O (−, spin 1/2), 8.99 eV for O on Ta (2−, spin 1/2), 7.16 eV for Ta on O (−), 8.41 eV for N on Ta (−, spin 1/2) and 11.52 eV for O on Ta (−). Where a defect costs more at a greater charge, by these energies it never takes that charge with the Fermi level in the gap. For O on Ta (7−) and a lower form of N on Ta (4−) there is only a rough estimate from PBEsol, by which each would pin the Fermi level later. N on O (−) has 3 Ta at 1.93 to 2.20 Å, where O had 3 Ta at 1.97 to 2.34 Å.", "The N vacancy (3−), the N vacancy (−), the N vacancy (2−), Ta on O (3−), Ta on O (2−), Ta on N (2−) and Ta on N (−) are left out, since each doesn't hold that charge here, and gives electrons to the conduction band or to distant atoms. Whether a defect holds a charge was tested only in PBEsol or r²SCAN, so a state that is left out might be held with the Fermi level between r²SCAN's band edge and HSE06's. One of the runs for O on Ta (3+, spin 1) gave no usable energy, so a cheaper form may have been missed. A hole or an electron in a wide orbital that is made of a band's own states is taken to move with that band's edge from r²SCAN to HSE06. The formation energies above include that change, which is 0.49 eV for N on Ta (4−), 0.24 eV for N on Ta (3−, spin 1/2), 0.24 eV for N on Ta (7−, spin 1/2) and 0.97 eV for Ta on O (−).", "The remaining notes are on the crystal's structure and ground state.", "The crystal lies 42 meV per atom above another structure of this formula, a measured one (COD 1525454) in space group P2_1/c."]}, "run_times": {"this_property": ["Our DFT code, r²SCAN single point (12 atoms, 72 k-points): 8 s on 4 vCPUs (AMD EPYC).", "Our DFT code, HSE06 single point with band energies (12 atoms, 72 k-points, bands at 7 k-points): 78 s on 16 vCPUs (AMD EPYC).", "Our DFT code, r²SCAN single point with band energies (12 atoms, 135 k-points, bands at 4 k-points): 10 s on 4 vCPUs (AMD EPYC).", "Our DFT code, r²SCAN DFPT Γ-point phonons, permittivity and Born charges with their ground state (12 atoms, 96 k-points, further k-points of its own for the field's response): 35 s on 16 vCPUs (AMD EPYC).", "pydefect, finite-size charge corrections, 208 runs: 2 to 4 s each on 4 vCPUs, summing to 8.9 min.", "Its runs, timed or not, include those on the perfect crystal, and any on an element, but not those behind its hull of competing phases."]}}